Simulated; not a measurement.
{"formula": "C11H8FN3O", "space_group": "Pc", "property": "band gap", "method": {"name": "HSE06, without phonons or spin–orbit coupling, but for the values that name the coupling", "program": "dft", "known_error": ""}, "notes": ["Coordinates of k are in the reciprocal axes of the conventional cell."], "values": {"band_gap_eV": 3.03, "gap_type": "indirect", "valence_top_at": "zone-boundary point k = (0.5, 0, 0)", "conduction_bottom_at": "zone-boundary point k = (0.5, 0.5, 0)", "least_direct_gap_eV": 3.22, "least_direct_gap_at": "Γ", "band_gap_with_spin_orbit_eV": 3.03}, "structure": {"cell": {"a": 11.673, "b": 3.68, "c": 10.72, "beta": 100.8}, "sites": [["C", "2a", 0, -0.0012, 0], ["C", "2a", 0.1212, 0.1314, 0.4982], ["C", "2a", 0.1854, 0.2931, 0.6068], ["C", "2a", 0.273, 0.2078, 0.3959], ["C", "2a", 0.3372, 0.3691, 0.5045], ["C", "2a", 0.5842, 0.3433, 0.7701], ["C", "2a", 0.6256, 0.1639, 0.8823], ["C", "2a", 0.6663, 0.4551, 0.6994], ["C", "2a", 0.7418, 0.0922, 0.9285], ["C", "2a", 0.7839, 0.3851, 0.7398], ["C", "2a", 0.8219, 0.1998, 0.8539], ["H", "2a", 0.148, 0.3234, 0.6915], ["H", "2a", 0.3097, 0.1771, 0.3105], ["H", "2a", 0.4252, 0.4646, 0.5058], ["H", "2a", 0.4916, 0.3943, 0.7403], ["H", "2a", 0.6378, 0.3976, 0.112], ["H", "2a", 0.7681, 0.0544, 0.5163], ["H", "2a", 0.847, 0.4742, 0.6838], ["H", "2a", 0.9844, 0.0959, 0.8117], ["O", "2a", 0.962, 0.0013, 0.0995], ["N", "2a", 0.1647, 0.0907, 0.3923], ["N", "2a", 0.2936, 0.4137, 0.6099], ["N", "2a", 0.9404, 0.1079, 0.8853], ["F", "2a", 0.5466, 0.0443, 0.9516]], "relaxed_in": "r²SCAN+rVV10", "starting_structure": "a measured one from the Crystallography Open Database"}, "ground_state": {"method": "r²SCAN+rVV10", "program": "dft", "energy_above_hull_meV_per_atom": 279, "band_gap_eV": 2.25, "magnetic_order": "none"}, "notes_on_the_results": {"notes": ["Spin–orbit coupling doesn't change the gap in r²SCAN on this structure, and so is taken not to change HSE06's.", "The remaining notes are on the crystal's structure and ground state.", "Its volume ends 5% smaller than in the measured structure from which it began. The calculation leaves out thermal and zero-point expansion."]}, "run_times": {"this_property": ["HSE06 single point with band energies (48 atoms, 24 k-points, bands at 4 k-points): 48 s on 16 vCPUs (AMD EPYC).", "r²SCAN single point, 2 runs (48 atoms): 10 s (24 k-points) and 19 s (90 k-points) on 16 vCPUs (AMD EPYC).", "r²SCAN single point with band energies, 2 runs (48 atoms, 24 k-points): 12 s (bands at 23 k-points) and 21 s (bands at 59 k-points) on 16 vCPUs (AMD EPYC).", "r²SCAN+SOC single point with band energies (48 atoms, 24 k-points, with a search for the band edges over many further k-points): 1.8 min on 16 vCPUs (AMD EPYC).", "Together these used 58 vCPU-minutes.", "Of these, the runs added for a study of the band edges with spin–orbit coupling (methods run: r²SCAN, r²SCAN+SOC) used 45 vCPU-minutes.", "A calculation may also rest on runs that weren't added for it."]}}